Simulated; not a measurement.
{"material": "ZrO2 with Tm on 18.8% of the cation sites and compensating vacancies on 4.69% of the O sites, stress-free", "series": ["ZrO2 with 6 X on cation sites and 3 anion vacancies, in a cell of 32 formula units, stress-free: the element X changes", "Fluorite oxides with 6 Tm on cation sites and 3 anion vacancies, in a cell of 32 formula units, stress-free: the host changes", "ZrO2 with 2n Tm on cation sites and n anion vacancies, in a cell of 32 formula units, stress-free: the number n changes"], "method": "Plane-wave PAW DFT in our DFT code, with static nuclei, in a neutral periodic cell of 32 formula units, Zr26Tm6O61. Structures were searched with the learned potential PET-MAD, which also proposed the steps, and relaxed on r²SCAN+rVV10's forces at the k-point (¼, ¼, ¼). Values in r²SCAN, PBEsol and LDA are each relaxed again in that functional, on its own lattice, and HSE06's are single points on the r²SCAN+rVV10 structures. Energies, gaps and charges are taken on four k-points that include Γ, after a search for lower electronic states, which also tries spin in the main method, and in the others if the gap is narrow. A gap is between the last filled and the first empty level there, a defect's included. The smooth cutoff is centred at 570 eV, or 510 eV in HSE06. The cell's edges are free and its angles held, but for the monoclinic phase's own. The polar phase's long axis is a, its polar and spacer layers alternate along b, and its polar axis is c. Space groups are those of the pure oxides. Each phase was tested for a plateau by relaxing its atoms further, towards 0.001 eV/Å, and then its cell if they moved, and any fall of over 0.5 meV per formula unit was kept. The cations are in one fixed quasi-random arrangement. The 4f shell of Tm is held in the core. Coordinations are Hoppe's effective ones, with their weighted bond lengths. PET-MAD tried each compensating vacancy or guest anion on each site in turn, separately in each stress-free phase. With several such vacancies that reaches only a few of their arrangements, so a phase's lowest one may lie several to tens of meV per formula unit under the one that is given. The search for the tetragonal phase leans against forms in which Hf and Zr lose their eighth bond, and of two searches for a sevenfold phase, one that keeps it whole is preferred to one that half collapses. Two cells' levels are lined up by the mean electrostatic potential at their O atoms. There is no vibrational, surface or interface energy.", "known_errors": ["The checks against measurements give mean differences, for r²SCAN+rVV10 unless another method is named. Our marks were set beforehand. A value's is in brackets, and changes between compositions or stresses have to be within 50% of their size, with 80% going the right way.", "The polar phase's lattice constants, against measured ones of HfO2 with Ce, Y or Zr and of ZrO2: 0.6% off on 16 values (mark 1%). This met our marks.", "The HSE06 gap, against a film of Hf0.5Zr0.5O2: 6% too high on 1 value (mark 10%). This met our marks.", "The tetragonal phase's energy over the monoclinic's at 0 K, against the heats of that change in hot HfO2 and ZrO2: 28% too high on 2 values (mark 30%); the change is 98% off. This missed our marks.", "Whether the dopants with which one lab found a high remanent polarisation (Y, La, Sr, Ba, Nd, Sm and Er) favour polar over monoclinic HfO2, at 6.25%, more than those with a low one (Al, Ga, In, Mg, Co and Ni): 42 of 42 pairs go the right way. This met our marks. The order within either group wasn't tested.", "Which way HfO2's phases move with more Y, Sr, Ba, Mg or Ce, against experiment: 5 of 6 go the right way. This met our marks. The wrong one is Mg's.", "Other dopants weren't checked, nor the effects of vacancies or strain.", "VASP's r²SCAN+rVV10 differs by 6% on 23 energies (of 36 meV per formula unit on average).", "In undoped crystals, on 33 energies (of 47 meV per formula unit on average), the differences from the RPA are 6% for r²SCAN+rVV10, 33% for r²SCAN, 13% for PBEsol, 35% for LDA and 50% for HSE06.", "A doped cell's stress-free phases are searched twice, the second time harder. So a lower form may remain.", "Another quasi-random arrangement of the dopants changed 84 energies between phases by 24% on average, and 28 meV per formula unit at most."], "doubts": ["Some of these results are doubtful; see the notes after them."], "energy_over_the_polar_phase_meV_per_formula_unit": {"monoclinic (P2₁/c)": {"r²SCAN+rVV10": -5.7, "r²SCAN": -20.3, "PBEsol": -20.8, "LDA": -5.7, "HSE06": -30.1, "methods_agree_on_the_sign": "yes"}, "antipolar orthorhombic (Pbca)": {"r²SCAN+rVV10": 2.9, "r²SCAN": 4.2, "PBEsol": 2.3, "LDA": 2.3, "HSE06": 6.2, "methods_agree_on_the_sign": "yes"}, "tetragonal (P4₂/nmc)": {"r²SCAN+rVV10": -67.5, "r²SCAN": -59.7, "PBEsol": -64.8, "LDA": -84.1, "HSE06": -58.4, "methods_agree_on_the_sign": "yes"}}, "lowest_of_these": {"r²SCAN+rVV10": "tetragonal", "r²SCAN": "tetragonal", "PBEsol": "tetragonal", "LDA": "tetragonal", "HSE06": "tetragonal"}, "r²SCAN+rVV10_over_the_polar_phase_in_two_other_quasi_random_arrangements_searched_once_meV_per_formula_unit": [{"monoclinic": 7.1, "antipolar": -5.1, "tetragonal": -69.8}, {"monoclinic": -21.8, "antipolar": -38.4, "tetragonal": -83.9}], "changes": {"from": "ZrO2, stress-free", "the monoclinic (P2₁/c) phase's energy over the polar phase's, in meV per formula unit": {"r²SCAN+rVV10": 28.5, "r²SCAN": 30.1, "PBEsol": 31.9, "LDA": 33.8, "HSE06": 32.6, "methods_agree_on_the_sign": "yes"}, "the antipolar orthorhombic (Pbca) phase's energy over the polar phase's, in meV per formula unit": {"r²SCAN+rVV10": 16.7, "r²SCAN": 14.2, "PBEsol": 13.5, "LDA": 15.5, "HSE06": 13.6, "methods_agree_on_the_sign": "yes"}, "the tetragonal (P4₂/nmc) phase's energy over the polar phase's, in meV per formula unit": {"r²SCAN+rVV10": -94.3, "r²SCAN": -90.1, "PBEsol": -90.8, "LDA": -94.2, "HSE06": -90.1, "methods_agree_on_the_sign": "yes"}, "the polar phase's gap, in eV": {"r²SCAN+rVV10": -0.35, "r²SCAN": -0.32, "PBEsol": -0.28, "LDA": -0.33, "HSE06": -0.4, "methods_agree_on_the_sign": "yes"}, "the polar phase's last filled and first empty levels, in eV": {"HSE06": [0.06, -0.34]}}, "phases": {"polar orthorhombic (Pca2₁)": {"search": "PET-MAD relaxed 483 starts, of which 134 kept this phase, and r²SCAN+rVV10 refined 8.", "r²SCAN+rVV10": {"a_b_c_A": [5.232, 5.129, 5.141], "volume_per_cation_site_A3": 34.49, "by_element": {"Tm": {"coordination": 6.8, "bond_A": 2.282, "bader_charge_e": 2.21}, "Zr": {"coordination": 6.5, "bond_A": 2.137, "bader_charge_e": 2.68}, "O": {"coordination": 3.4, "bond_A": 2.157, "bader_charge_e": -1.36}}, "mean_anion_shifts_from_fluorite_A": {"tetragonal_along_a": 0.251, "polar_along_c": 0.169, "antipolar_along_c": 0.16}, "rms_shift_from_the_pure_phase_A": 0.29}, "r²SCAN": {"a_b_c_A": [5.252, 5.138, 5.156]}, "PBEsol": {"a_b_c_A": [5.221, 5.115, 5.131]}, "LDA": {"a_b_c_A": [5.168, 5.081, 5.088]}, "gap_eV": {"r²SCAN+rVV10": 4.05, "r²SCAN": 4.08, "PBEsol": 3.59, "LDA": 3.57, "HSE06": 5.12}, "lowest_sites_found": [{"what": "anion vacancy", "bonded_sites": ["Tm", "Zr", "Zr"], "nearest_dopant_A": 2.2, "nearest_vacancy_A": 4.7}, {"what": "anion vacancy", "bonded_sites": ["Zr", "Zr", "Zr"], "nearest_dopant_A": 3.5, "nearest_vacancy_A": 3.0}, {"what": "anion vacancy", "bonded_sites": ["Tm", "Zr", "Zr"], "nearest_dopant_A": 2.1, "nearest_vacancy_A": 3.0}]}, "monoclinic (P2₁/c)": {"search": "PET-MAD relaxed 227 starts, of which 214 kept this phase, and r²SCAN+rVV10 refined 18.", "r²SCAN+rVV10": {"a_b_c_A": [5.327, 5.192, 5.193], "angles_deg": [90.0, 90.0, 97.8], "volume_per_cation_site_A3": 35.57, "by_element": {"Tm": {"coordination": 6.4, "bond_A": 2.247, "bader_charge_e": 2.2}, "Zr": {"coordination": 6.4, "bond_A": 2.133, "bader_charge_e": 2.67}, "O": {"coordination": 3.4, "bond_A": 2.152, "bader_charge_e": -1.36}}}, "r²SCAN": {"a_b_c_A": [5.348, 5.211, 5.214], "angles_deg": [90.0, 90.0, 98.3]}, "PBEsol": {"a_b_c_A": [5.321, 5.189, 5.196], "angles_deg": [90.0, 90.0, 98.5]}, "LDA": {"a_b_c_A": [5.27, 5.145, 5.147], "angles_deg": [90.0, 90.0, 98.2]}, "gap_eV": {"r²SCAN+rVV10": 4.15, "r²SCAN": 4.15, "PBEsol": 3.64, "LDA": 3.66, "HSE06": 5.27}, "last_filled_and_first_empty_levels'_shifts_from_the_polar_phase_eV": {"HSE06": [-0.09, 0.06]}, "lowest_sites_found": [{"what": "anion vacancy", "bonded_sites": ["Tm", "Tm", "Zr"], "nearest_dopant_A": 2.0, "nearest_vacancy_A": 2.9}, {"what": "anion vacancy", "bonded_sites": ["Zr", "Zr", "Zr"], "nearest_dopant_A": 3.8, "nearest_vacancy_A": 5.7}, {"what": "anion vacancy", "bonded_sites": ["Tm", "Tm", "Zr"], "nearest_dopant_A": 2.1, "nearest_vacancy_A": 2.9}]}, "antipolar orthorhombic (Pbca)": {"search": "PET-MAD relaxed 323 starts, of which 224 kept this phase, and r²SCAN+rVV10 refined 13.", "r²SCAN+rVV10": {"a_b_c_A": [5.236, 5.124, 5.13], "volume_per_cation_site_A3": 34.41, "by_element": {"Tm": {"coordination": 6.5, "bond_A": 2.257, "bader_charge_e": 2.2}, "Zr": {"coordination": 6.6, "bond_A": 2.143, "bader_charge_e": 2.68}, "O": {"coordination": 3.4, "bond_A": 2.159, "bader_charge_e": -1.36}}}, "r²SCAN": {"a_b_c_A": [5.249, 5.137, 5.144]}, "PBEsol": {"a_b_c_A": [5.222, 5.115, 5.12]}, "LDA": {"a_b_c_A": [5.166, 5.08, 5.082]}, "gap_eV": {"r²SCAN+rVV10": 4.1, "r²SCAN": 4.13, "PBEsol": 3.63, "LDA": 3.62, "HSE06": 5.2}, "last_filled_and_first_empty_levels'_shifts_from_the_polar_phase_eV": {"HSE06": [-0.06, 0.02]}, "lowest_sites_found": [{"what": "anion vacancy", "bonded_sites": ["Tm", "Zr", "Zr"], "nearest_dopant_A": 2.2, "nearest_vacancy_A": 3.0}, {"what": "anion vacancy", "bonded_sites": ["Tm", "Tm", "Zr"], "nearest_dopant_A": 2.1, "nearest_vacancy_A": 3.0}, {"what": "anion vacancy", "bonded_sites": ["Tm", "Tm", "Zr", "Zr"], "nearest_dopant_A": 2.2, "nearest_vacancy_A": 5.6}]}, "tetragonal (P4₂/nmc)": {"search": "PET-MAD relaxed 211 starts, of which 211 kept this phase, and r²SCAN+rVV10 refined 18.", "r²SCAN+rVV10": {"a_b_c_A": [5.138, 5.131, 5.132], "volume_per_cation_site_A3": 33.82, "by_element": {"Tm": {"coordination": 7.7, "bond_A": 2.306, "bader_charge_e": 2.23}, "Zr": {"coordination": 6.8, "bond_A": 2.156, "bader_charge_e": 2.69}, "O": {"coordination": 3.6, "bond_A": 2.179, "bader_charge_e": -1.36}}, "rms_shift_from_the_pure_phase_A": 0.23, "share_of_Hf_and_Zr_with_eight_bonds_of_those_that_vacancies_allow": 0.8}, "r²SCAN": {"a_b_c_A": [5.156, 5.15, 5.148]}, "PBEsol": {"a_b_c_A": [5.123, 5.118, 5.119]}, "LDA": {"a_b_c_A": [5.076, 5.072, 5.074]}, "gap_eV": {"r²SCAN+rVV10": 4.27, "r²SCAN": 4.29, "PBEsol": 3.76, "LDA": 3.72, "HSE06": 5.41}, "last_filled_and_first_empty_levels'_shifts_from_the_polar_phase_eV": {"HSE06": [0.01, 0.3]}, "note": "It's nearer to the cubic phase than to the tetragonal one, and that shift is from the cubic one.", "lowest_sites_found": [{"what": "anion vacancy", "bonded_sites": ["Zr", "Zr", "Zr", "Zr"], "nearest_dopant_A": 4.3, "nearest_vacancy_A": 5.7}, {"what": "anion vacancy", "bonded_sites": ["Zr", "Zr", "Zr", "Zr"], "nearest_dopant_A": 4.3, "nearest_vacancy_A": 5.7}, {"what": "anion vacancy", "bonded_sites": ["Zr", "Zr", "Zr", "Zr"], "nearest_dopant_A": 4.3, "nearest_vacancy_A": 5.7}]}, "non-polar orthorhombic (Pbcn)": {"search": "PET-MAD relaxed 507 starts, of which 0 kept this phase, and r²SCAN+rVV10 refined 2.", "not_found": "In r²SCAN+rVV10 it relaxed to a structure nearer to the tetragonal phase. It ended 0.23 Å rms from the pure tetragonal phase, with 1 atom over 0.7 Å from its sites, and 16% of the way to the antipolar phase. That end lies at -37.5 meV per formula unit from the polar phase."}}, "r²SCAN+rVV10_structure_of_the_polar_phase": {"cell_A": [[10.463, 0.0, 0.0], [0.0, 10.257, 0.0], [0.0, 0.0, 10.282]], "fractional_positions": {"Tm": "0.0108 0.0086 0.0050; 0.2459 0.5085 0.2452; 0.4887 0.2467 0.2539; 0.4978 0.5020 0.5048; 0.4936 0.7430 0.7588; 0.7324 0.5137 0.2547", "Zr": "0.0152 0.0055 0.4990; 0.0027 0.2372 0.2494; 0.9913 0.2406 0.7464; 0.0146 0.5137 0.9926; 0.9929 0.5114 0.5055; 0.9866 0.7404 0.2505; 0.9860 0.7519 0.7551; 0.2423 0.0071 0.2518; 0.2350 0.0035 0.7545; 0.2715 0.2425 0.9922; 0.2674 0.2351 0.5133; 0.2379 0.5124 0.7404; 0.2628 0.7440 0.9998; 0.2644 0.7466 0.5063; 0.5127 0.0051 0.0039; 0.5169 0.0069 0.4984; 0.4917 0.2406 0.7437; 0.4964 0.5057 0.0083; 0.4860 0.7448 0.2555; 0.7352 0.0037 0.2505; 0.7366 0.0067 0.7453; 0.7537 0.2339 0.9935; 0.7638 0.2425 0.4866; 0.7469 0.5145 0.7374; 0.7611 0.7350 0.9991; 0.7588 0.7460 0.4985", "O": "0.1478 0.1473 0.1311; 0.1185 0.1592 0.3861; 0.1371 0.1349 0.6327; 0.1153 0.1493 0.8752; 0.0677 0.3970 0.1553; 0.1040 0.3830 0.6144; 0.1628 0.3957 0.8955; 0.1261 0.6500 0.1193; 0.1055 0.6162 0.3775; 0.1277 0.6393 0.6249; 0.1163 0.6399 0.8704; 0.0662 0.9161 0.1964; 0.1823 0.9133 0.4304; 0.0675 0.9082 0.6726; 0.1773 0.9023 0.9199; 0.3842 0.1083 0.1211; 0.3692 0.1127 0.3794; 0.3860 0.1122 0.6233; 0.3679 0.1084 0.8724; 0.3593 0.3703 0.1257; 0.3493 0.3698 0.3902; 0.3480 0.3569 0.6542; 0.4365 0.3470 0.9010; 0.3856 0.6194 0.1274; 0.3593 0.6276 0.3780; 0.3746 0.6140 0.6313; 0.3585 0.6019 0.8826; 0.3147 0.8457 0.1770; 0.4288 0.8516 0.4257; 0.3191 0.8499 0.6738; 0.4272 0.8435 0.9381; 0.6408 0.1291 0.1228; 0.6220 0.1298 0.3756; 0.6439 0.1485 0.6222; 0.6176 0.1445 0.8765; 0.6502 0.3851 0.0860; 0.6388 0.3742 0.3917; 0.5995 0.3945 0.6860; 0.6230 0.6472 0.1261; 0.6121 0.6428 0.3786; 0.6419 0.6394 0.6265; 0.6233 0.6021 0.8815; 0.5679 0.9085 0.1771; 0.6802 0.9028 0.4170; 0.5738 0.9173 0.6682; 0.6735 0.8951 0.9138; 0.8798 0.1494 0.1230; 0.8714 0.1098 0.3717; 0.8898 0.1191 0.6204; 0.8647 0.1137 0.8659; 0.9094 0.3655 0.3758; 0.8505 0.3701 0.6311; 0.8892 0.3629 0.9039; 0.8839 0.6037 0.1223; 0.8601 0.6206 0.3802; 0.8865 0.6201 0.6274; 0.8667 0.6102 0.8721; 0.8233 0.8462 0.1664; 0.9321 0.8455 0.4242; 0.8216 0.8506 0.6685; 0.9229 0.8380 0.9216"}}, "notes_on_the_results": {"doubts": ["The cell that is listed as the polar phase is strongly distorted, and lies 40% of the way to the tetragonal phase. The other energies count from it.", "The cell that is listed as the monoclinic phase is strongly distorted, and lies 36% of the way to the tetragonal phase.", "Of two searches for the stress-free antipolar phase, before any neutral vacancy was added, the less distorted cell was kept, which lay 17% of the way to another phase or variant. The other, at 29%, was 23 meV per formula unit lower in r²SCAN+rVV10.", "Of the Hf and Zr that could have eight bonds in the tetragonal cell, fewer keep them in r²SCAN (49%) than in r²SCAN+rVV10 (80%). So that cell has distorted there, and part of the difference between the functionals is one of structure."]}, "run_times": ["one phase's search with PET-MAD, and its r²SCAN+rVV10 relaxations in our DFT code, 20 runs (93 atoms): 1,008 to 7,353 s each on 8 vCPUs (AMD EPYC, AMD EPYC 9755, Intel Xeon, Intel Xeon Platinum 8488C).", "tighter r²SCAN+rVV10 relaxations of the phases in our DFT code, 12 runs (93 atoms): 51 to 105 s each on 8 vCPUs (AMD EPYC 9755, Intel Xeon Platinum 8488C).", "r²SCAN+rVV10 single points in our DFT code, with a search for lower electronic states and Bader charges (93 atoms): 876 s on 8 vCPUs (AMD EPYC 9755).", "the phases, bands and saddle relaxed again in r²SCAN, in our DFT code, with steps from PET-MAD (93 atoms): 237 s on 8 vCPUs (AMD EPYC 9755).", "tighter r²SCAN relaxations of the phases in our DFT code (93 atoms): 247 s on 8 vCPUs (AMD EPYC 9755).", "r²SCAN single points in our DFT code, with a search for lower electronic states (93 atoms): 361 s on 8 vCPUs (AMD EPYC 9755).", "the phases, bands and saddle relaxed again in PBEsol, in our DFT code, with steps from PET-MAD (93 atoms): 190 s on 8 vCPUs (AMD EPYC 9755).", "tighter PBEsol relaxations of the phases in our DFT code (93 atoms): 309 s on 8 vCPUs (Intel Xeon Platinum 8488C).", "PBEsol single points in our DFT code, with a search for lower electronic states (93 atoms): 383 s on 8 vCPUs (Intel Xeon Platinum 8488C).", "the phases, bands and saddle relaxed again in LDA, in our DFT code, with steps from PET-MAD (93 atoms): 224 s on 8 vCPUs (AMD EPYC 9755).", "tighter LDA relaxations of the phases in our DFT code (93 atoms): 117 s on 8 vCPUs (AMD EPYC 9755).", "LDA single points in our DFT code, with a search for lower electronic states (93 atoms): 162 s on 8 vCPUs (AMD EPYC 9755).", "HSE06 single points in our DFT code, with a search for lower electronic states (93 atoms): 38 s on one H100.", "r²SCAN+rVV10 single points in our DFT code, with a search for lower electronic states, 2 runs (93 atoms): 188 to 217 s each on 8 vCPUs (AMD EPYC 9755)."]}